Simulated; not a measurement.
{"formula": "C22H20CuN4O6", "space_group": "P-1", "property": "band gap", "method": {"name": "HSE06, without phonons or spin–orbit coupling", "program": "dft", "known_error": "In our tests on nine magnetic oxides of copper, HSE06's gap was always wider than the measured one, by 1.4 eV on average."}, "notes": ["The least direct gap is taken within one spin.", "Excitations within a partly filled d shell can absorb light far below this gap.", "Coordinates of k are in the reciprocal axes of the conventional cell.", "The remaining notes are on the crystal's structure and ground state.", "r²SCAN binds monovalent Cu in oxides too weakly against divalent Cu and the metal, by about 0.1 eV for each Cu atom in our test against measurement. So it makes Cu₂O unstable against CuO and Cu, though the real one is stable.", "r²SCAN+rVV10 can choose the wrong magnetic order, or give one to a crystal that really has none."], "caution": "The crystal's structure or ground state is in some doubt; see the notes after the results.", "values": {"band_gap_eV": 3.32, "gap_type": "indirect, but nearly direct", "valence_top_at": "zone-boundary point k = (0.5, 0, 0)", "conduction_bottom_at": "zone-boundary point k = (0.5, 0.5, 0.5)", "least_direct_gap_eV": 3.35, "least_direct_gap_at": "zone-boundary point k = (0.5, −0.5, 0)", "sizes_of_the_largest_moments_within_atomic_spheres_μB": {"Cu": 0.71}}, "structure": {"cell": {"a": 5.247, "b": 9.942, "c": 10.73, "alpha": 66.53, "beta": 75.11, "gamma": 87.49}, "sites": [["N", "2i", 0.1979, 0.8034, 0.5763], ["N", "2i", 0.2176, 0.8346, 0.9821], ["H", "2i", 0.0209, 0.8129, 0.8472], ["H", "2i", 0.2034, 0.5802, 0.854], ["H", "2i", 0.2413, 0.5445, 0.3441], ["H", "2i", 0.2474, 0.0983, 0.3129], ["H", "2i", 0.3005, 0.4594, 0.5147], ["H", "2i", 0.3402, 0.3821, 0.8762], ["H", "2i", 0.4466, 0.8416, 0.1111], ["H", "2i", 0.502, 0.0271, 0.3979], ["H", "2i", 0.4922, 0.4186, 0.3749], ["H", "2i", 0.4732, 0.9862, 0.2555], ["Cu", "1a", 0, 0, 0], ["C", "2i", -0.0017, 0.7968, 0.4149], ["C", "2i", 0.0668, 0.165, 0.7203], ["C", "2i", 0.1016, 0.3213, 0.4613], ["C", "2i", 0.1576, 0.7625, 0.9101], ["C", "2i", 0.1872, 0.8704, 0.4453], ["C", "2i", 0.2645, 0.6319, 0.9142], ["C", "2i", 0.2943, 0.4442, 0.4206], ["C", "2i", 0.3635, 0.0032, 0.3484], ["C", "2i", 0.3989, 0.7812, 0.0546], ["C", "2i", 0.4451, 0.5711, 0.9942], ["C", "2i", 0.483, 0.3477, 0.938], ["O", "2i", 0.0114, 0.6801, 0.6368], ["O", "2i", 0.0573, 0.9551, 0.1808], ["O", "2i", 0.2238, 0.2426, 0.7363]], "relaxed_in": "r²SCAN+rVV10", "starting_structure": "a measured one from the Crystallography Open Database"}, "ground_state": {"method": "r²SCAN+rVV10", "program": "dft", "energy_above_hull_meV_per_atom": 260, "band_gap_eV": 1.75, "magnetic_order": "ferromagnetic", "kind_of_order_is_decided_in_this_method": false}, "notes_on_the_results": {"notes": ["Both edges belong to the majority spin.", "The remaining notes are on the crystal's structure and ground state.", "Its volume ends 5% smaller and its cell's a ends 9% shorter than in the measured structure from which it began. The calculation leaves out thermal and zero-point expansion.", "The magnetic order is undecided, since the lowest states are too close to rank with confidence."]}, "run_times": {"this_property": ["HSE06 single point with band energies (53 atoms, 16 k-points, bands at 4 k-points, spin-polarised): 84 s on 16 vCPUs (AMD EPYC)."]}}